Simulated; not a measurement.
{"formula": "Ag2PdCl4", "space_group": "Cmce", "property": "band gap under pressure", "method": {"name": "r²SCAN, from cells of slightly less and more volume with the shape and atoms relaxed, at 0 K", "program": "dft", "known_error": "In our tests of r²SCAN on nine mostly stiff crystals without moments, the gap's dE/d ln V was on average 1.0 eV from the measured one and its dE/dP 7 meV per GPa, though a soft crystal's error per GPa can be many times that."}, "notes": ["The remaining notes are on the crystal's structure and ground state.", "r²SCAN puts Cu's and Ag's filled d levels too high, so such a compound's gap is typically 1 to 2 eV too narrow, and can close."], "caution": "Some of these results are doubtful; see the notes after them.", "structure": {"cell": {"a": 10.109, "b": 8.076, "c": 8.1}, "sites": [["Ag", "8e", 0.25, 0.2247, 0.25], ["Pd", "4a", 0, 0, 0], ["Cl", "8d", 0.2295, 0, 0], ["Cl", "8f", 0, 0.1957, 0.7907]], "relaxed_in": "r²SCAN", "starting_structure": "a measured one from the Crystallography Open Database"}, "values": {"gap_slope_with_pressure_meV_per_GPa": -89.2, "gap_slope_with_log_volume_eV": 2.77, "least_direct_gap_slope_with_log_volume_eV": null, "hydrostatic_bulk_modulus_GPa": 31.1}, "ground_state": {"method": "r²SCAN", "program": "dft", "energy_above_hull_meV_per_atom": 2, "band_gap_eV": 1.14, "magnetic_order": "none"}, "notes_on_the_results": {"notes": ["With 2% less and more volume (steps of 0.02 in ln V), and the shape and atoms relaxed, the pressure changes by +0.65 and −0.59 GPa, which is a bulk modulus of 31.1 GPa. Each 1% of volume changes a by 0.10%, b by 0.50% and c by 0.40%.", "The r²SCAN gap changes by −53 meV when squeezed and by +58 meV when stretched, so dE/d ln V is 2.77 eV and dE/dP is −89.2 meV per GPa.", "The least direct gap changes by −26 meV when squeezed and by +34 meV when stretched. Those make no single slope. The squeezed side alone gives a dE/d ln V of 1.32 eV and the stretched side 1.72, and neither counts as a result.", "In this method a strain lowers the structure's energy, so it is mechanically unstable, and these results are for it with its symmetry kept."]}, "run_times": {"this_property": ["r²SCAN relaxation in a fixed cell, 8 runs (14 atoms, 128 k-points): from 9 s (1 step) to 19 s (5 steps) on 16 vCPUs (AMD EPYC), summing to 1.9 min.", "r²SCAN single point with band energies, 3 runs (14 atoms, 32 k-points, bands at 38 k-points): 17 to 20 s each on 4 vCPUs (AMD EPYC), summing to 56 s.", "Together these used 35 vCPU-minutes."]}}